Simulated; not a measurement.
{"formula": "BaCo0.5Mg0.5F4", "space_group": "P1", "property": "random alloy", "of": {"alloy": "BaCo1-xMgxF4", "x": 0.5}, "method": {"name": "r²SCAN+U (U = 2.3 eV on Co) on a special quasirandom cell of 96 atoms, at 0 K and without the entropy of mixing; the gap is HSE06's without spin–orbit coupling, from that cell's highest filled level to its lowest empty one", "program": "The DFT code, and icet 4.0 for the arrangement", "known_error": "In our tests on 44 magnetic insulators of 3d metals, HSE06 missed the measured gap, mostly an edge of absorption, by 0.7 eV on average, and was usually too wide."}, "notes": ["The gap is that of one small arrangement, whose outermost levels may lie on a few atoms, so it can differ in a larger cell.", "In our tests two codes' mixing energies differed by up to 1.3 meV per atom, which here would be 0.03 eV in the interaction parameter.", "r²SCAN+U can choose the wrong magnetic order for an end member, or give one to a crystal that really has none.", "In so small a cell the nearest of the shared sites are filled in an ordered way, and not at random.", "The distances are means over each shared site's 6 nearest atoms.", "Co is spread evenly over 2 kinds of site, though real atoms may prefer one.", "The formation energy is relative to bcc Ba, Co's fitted energy, hcp Mg and F₂'s fitted energy."], "values": {"band_gap_eV": 5.14, "mixing_energy_meV_per_atom": 0.6, "interaction_parameter_eV_per_shared_site": 0.014, "formation_energy_eV_per_atom": -3.661, "net_spin_moment_μB_per_atom": 0.0, "mean_sizes_of_spin_moments_in_atomic_spheres_μB": {"Co": 2.62}, "density_g_per_cm3": 4.79, "volume_Å3_per_atom": 14.72, "volume_above_vegards_law_percent": 0.1, "mean_nearest_neighbour_distances_Å": {"Co–F": 2.05, "Mg–F": 2.0}}, "structure": {"cell": {"a": 4.161, "b": 5.85, "c": 7.549, "alpha": 89.92, "beta": 74.01, "gamma": 89.95}, "sites": [["Ba", "1a", 0, 0, 0], ["Ba", "1a", 0.294, 0.5019, 0.4118], [{"Co": 0.5, "Mg": 0.5}, "1a", 0.5584, 0.4608, 0.8806], [{"Co": 0.5, "Mg": 0.5}, "1a", 0.7315, 0.9618, 0.5332], ["F", "1a", 0.0668, 0.4522, 0.8637], ["F", "1a", 0.2232, 0.953, 0.5499], ["F", "1a", 0.4492, 0.2626, 0.1032], ["F", "1a", 0.4801, 0.7314, 0.0402], ["F", "1a", 0.6159, 0.1469, 0.7606], ["F", "1a", 0.6693, 0.6474, 0.6536], ["F", "1a", 0.8125, 0.2336, 0.3749], ["F", "1a", 0.8458, 0.7648, 0.3103]], "relaxed_in": "r²SCAN+U", "starting_structure": "one between the relaxed BaCoF4 and BaMgF4, both begun in the structure of BaCoF4, which is a measured one from the Crystallography Open Database"}, "ground_state": {"method": "r²SCAN+U", "program": "dft", "energy_above_hull_meV_per_atom": 3}, "notes_on_the_results": {"notes": ["The cell's spins were started in the antiferromagnetic order that was found for BaCoF4, with its ions' orbitals filled as in the end members. No other start was tried, so a lower state may exist, and a real alloy's spins may be disordered. The mixing energy is taken from each end member's own lowest state, which for BaMgF4 has no moments.", "The structure is the supercell's average, in BaCoF4's symmetry, and the atoms lie up to 0.10 Å from its sites. A learned potential took the relaxation's first steps, and DFT finished it."]}, "run_times": {"this_property": ["r²SCAN+U single point, 10 runs: from 10 s (12 atoms, 48 k-points, light settings) to 52 s (12 atoms, 48 k-points, spin-polarised) on 4 vCPUs (Intel Xeon), summing to 6.1 min.", "r²SCAN+U single point, 7 runs (24 atoms, spin-polarised, light settings): from 9 s (18 k-points) to 15 s (24 k-points) on 16 vCPUs (AMD EPYC), summing to 89 s.", "r²SCAN+U search for the lowest filling of the orbitals, 3 runs (spin-polarised, light settings): from 32 s (24 atoms, 8 k-points) to 10 min (12 atoms, 36 k-points) on 4 vCPUs, summing to 17 min.", "r²SCAN+U relaxation (12 atoms, 48 k-points, spin-polarised, 6 steps): 38 s on 4 vCPUs (Intel Xeon).", "r²SCAN+U relaxation, 5 runs (spin-polarised): from 18 s (12 atoms, 48 k-points, 4 steps) to 88 s (24 atoms, 120 k-points, 5 steps) on 16 vCPUs, summing to 4.4 min.", "r²SCAN+U single point with band energies, 2 runs (24 atoms, 120 k-points, spin-polarised): 69 s (bands at 46 k-points) and 98 s (bands at 124 k-points) on 16 vCPUs (AMD EPYC).", "The learned potential PET-MAD, first guess at the structure, which DFT may not use (24 atoms): 13 s on 4 vCPUs (Intel Xeon).", "r²SCAN single point, 2 runs (24 atoms, 24 k-points, spin-polarised): 14 to 19 s each on 16 vCPUs.", "r²SCAN single point (12 atoms, 216 k-points): 41 s on 4 vCPUs (Intel Xeon).", "r²SCAN relaxation, 3 runs (24 atoms): from 8 s (18 k-points, 6 steps) to 17 s (120 k-points, 2 steps) on 16 vCPUs (AMD EPYC), summing to 35 s.", "r²SCAN single point with band energies, 2 runs (12 atoms, 216 k-points): 19 s (bands at 35 k-points) and 24 s (bands at 111 k-points) on 16 vCPUs (Intel Xeon).", "r²SCAN single point with band energies (12 atoms, 216 k-points, bands at 15 k-points): 19 s on 4 vCPUs (AMD EPYC).", "The learned potential PET-OMat, relaxations of the shaken end members, with the choice of their supercell (96 atoms): 44 s on 4 vCPUs (AMD EPYC).", "icet and the learned potential PET-OMat, search for a special quasirandom structure, and its relaxation to start DFT from (96 atoms): 49 s on 4 vCPUs (AMD EPYC).", "r²SCAN+U relaxation (96 atoms, 8 k-points, spin-polarised, 5 steps): 2.5 min on 16 vCPUs (AMD EPYC).", "r²SCAN+U single point (96 atoms, 32 k-points, spin-polarised): 26 min on 16 vCPUs (Intel Xeon).", "r²SCAN+U single point with band energies, 2 runs (96 atoms, 32 k-points, spin-polarised): 9.2 min (bands at 52 k-points) and 14 min (bands at 40 k-points) on 16 vCPUs.", "HSE06 single point with band energies (96 atoms, 4 k-points, bands at 3 k-points, spin-polarised): 19 min on 32 vCPUs (Intel Xeon).", "Together these used 29 vCPU-hours.", "Its runs, timed or not, include those on its pure end members."]}}